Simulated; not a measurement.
{"formula": "MnGa2Se4", "space_group": "I-4", "property": "altermagnetism and spin splitting", "method": {"name": "r²SCAN", "program": "dft", "known_error": "Its classing of a given order agreed with a second analysis for all 137 antiferromagnets in our tests, so it is as sure as the calculated order and structure."}, "notes": ["These values belong to the calculated collinear order, which may well not be the real one, and another order would have others.", "In the calculated order, spins are opposed in half of the Mn–Mn pairs at 5.70 Å and in half at 6.76 Å. The real crystal's pattern can be another.", "The remaining notes are on the crystal's structure and ground state.", "r²SCAN can choose the wrong magnetic order, or give one to a crystal that really has none."], "caution": "The crystal's structure or ground state is in some doubt; see the notes after the results.", "values": {"is_altermagnet": false, "largest_spin_moment_within_a_sphere_μB": 4.3}, "measured": ["Measured: ordered moment 4.8 μB (for Mn, neutron powder diffraction at 4.2 and 3 K)."], "structure": {"cell": {"a": 5.701, "c": 10.848}, "sites": [["Mn", "2a", 0, 0, 0], ["Ga", "2b", 0, 0, 0.5], ["Ga", "2c", 0, 0.5, 0.25], ["Se", "8g", 0.2346, 0.2466, 0.6335]], "relaxed_in": "r²SCAN", "starting_structure": "a measured one from the Crystallography Open Database"}, "ground_state": {"method": "r²SCAN", "program": "dft", "energy_above_hull_meV_per_atom": 0, "magnetic_order": "antiferromagnetic"}, "notes_on_the_results": {"notes": ["It isn't an altermagnet, since a translation takes one spin's atoms to the other's, which makes the two spins' bands the same at every k-point. None of the orders that were searched is one.", "The remaining notes are on the crystal's structure and ground state.", "Without a U, the gap in r²SCAN of a compound with moments on an open d shell can be several times too narrow."]}}